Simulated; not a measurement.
{"formula": "BaGeF6", "space_group": "R-3m", "property": "infrared spectrum", "method": {"name": "r²SCAN, from the harmonic vibrations at Γ and the Born charges", "program": "dft", "known_error": "In our tests of r²SCAN on 200 measured infrared and Raman lines of 41 crystals, half of the frequencies were within 1.6% and nine in ten within 7%, soft ones worst, but no intensity was compared with a measurement."}, "notes": ["By symmetry, the optical modes are 2A1g + 3Eg, seen in Raman spectra alone; 3A2u + 4Eu, seen in infrared spectra alone; and A1u + A2g, seen in neither.", "The lines are at their harmonic, transverse frequencies, and a negative one is imaginary. Stability away from Γ wasn't calculated. Only some are described one by one, mostly the strongest. Intensities are areas, averaged over directions and for a mole of the formula as it's written. A relative one has the largest as 100, and is null where symmetry forbids the line. Brackets give the direction of the field that is absorbed. Only the main shares of the kinetic energy are given. A line with no motion named may still stretch bonds.", "The remaining notes are on the crystal's structure and ground state.", "The gap of a halide in r²SCAN is typically 25 to 35% too narrow, by our tests."], "caution": "Some of these results are doubtful; see the notes after them.", "structure": {"cell": {"a": 7.341, "c": 7.108}, "sites": [["Ba", "3a", 0, 0, 0], ["Ge", "3b", 0, 0, 0.5], ["F", "18h", 0.1137, 0.8863, 0.6515]], "relaxed_in": "r²SCAN", "starting_structure": "a measured one from the Crystallography Open Database"}, "values": {"infrared_active_lines": 7, "strongest_line_cm-1": null, "as_calculated_for_the_unstable_structure": {"strongest_line_cm-1": 580, "its_intensity_km_per_mol": 721, "total_intensity_km_per_mol": 1841, "highest_polar_longitudinal_frequency_cm-1": 653, "lines": [{"frequency_cm-1": -34, "symmetry": "A2g", "relative_intensity": null, "raman_active": false, "kinetic_energy": "F 100%", "motion": "turns GeF₆ groups"}, {"frequency_cm-1": 102, "symmetry": "Eu (⊥ c)", "relative_intensity": 28, "raman_active": false, "kinetic_energy": "Ba 57%, F 29%"}, {"frequency_cm-1": 127, "symmetry": "A2u (∥ c)", "relative_intensity": 20, "raman_active": false, "kinetic_energy": "Ba 57%, F 33%"}, {"frequency_cm-1": 312, "symmetry": "Eu (⊥ c)", "relative_intensity": 37, "raman_active": false, "kinetic_energy": "F 63%, Ge 37%", "motion": "bends GeF₆ groups"}, {"frequency_cm-1": 353, "symmetry": "A2u (∥ c)", "relative_intensity": 27, "raman_active": false, "kinetic_energy": "F 58%, Ge 41%", "motion": "bends GeF₆ groups"}, {"frequency_cm-1": 580, "symmetry": "Eu (⊥ c)", "relative_intensity": 100, "raman_active": false, "kinetic_energy": "F 74%, Ge 26%", "motion": "stretches Ge–F antisymmetrically"}, {"frequency_cm-1": 593, "symmetry": "A2u (∥ c)", "relative_intensity": 42, "raman_active": false, "kinetic_energy": "F 74%, Ge 26%", "motion": "stretches Ge–F antisymmetrically"}, {"frequency_cm-1": 627, "symmetry": "A1g", "relative_intensity": null, "raman_active": true, "kinetic_energy": "F 100%", "motion": "stretches Ge–F symmetrically"}], "all_absorbing_lines_cm-1": [102, 127, 238, 312, 353, 580, 593], "their_relative_intensities": [28, 20, 1, 37, 27, 100, 42]}}, "ground_state": {"method": "r²SCAN", "program": "dft", "energy_above_hull_meV_per_atom": 0, "magnetic_order": "none"}, "notes_on_the_results": {"notes": ["No line or strength counts as a value, since the structure is unstable.", "The Born charges, as means over directions and each element's atoms, are 2.72 for Ba, 3.64 for Ge and −1.06 for F.", "An imaginary frequency means that in r²SCAN the crystal would distort along that vibration. Moving the atoms along the vibration at 34i cm⁻¹ would lower the space group to R-3."]}, "run_times": {"this_property": ["r²SCAN DFPT Γ-point phonons, permittivity and Born charges with their ground state (8 atoms, 100 k-points): 41 s on 16 vCPUs (AMD EPYC)."]}}